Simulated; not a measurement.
{"formula": "CsLiOsCl6", "space_group": "P312", "property": "relaxed structure and formation energy", "method": {"name": "r²SCAN+rVV10", "program": "dft"}, "notes": ["A learned potential took the relaxation's first steps, and DFT finished it. No distortion of lower symmetry was looked for, except any that an order of spins or orbitals brings, so the crystal may be unstable against one.", "The values with spin–orbit coupling rest on a further run, with no atom moved and the spins started along c. All the others leave it out.", "The hull is built from a list of measured and predicted phases of these elements, in the same method. Most of those were relaxed by a learned potential and then loosely by DFT, which in a few left the potential's cell as it was.", "In our tests the cohesive energies of 22 transition metals missed by 0.4 eV per atom on average, and a compound carries its elements' errors in proportion.", "The formation energy is relative to bcc Cs, bcc Li, hcp Os and Cl₂ molecules.", "Our list of phases has no other structure of this formula, so none was compared.", "Without a U, the gap in r²SCAN+rVV10 of a compound with moments on an open d shell can be several times too narrow.", "The magnetic orders were compared without spin–orbit coupling, which is strong on Os, and can change which is lowest.", "r²SCAN+rVV10 can choose the wrong magnetic order, or give one to a crystal that really has none."], "caution": "Some of these results are doubtful; see the notes after them.", "structure": {"cell": {"a": 6.304, "c": 7.759}, "sites": [["Cs", "1a", 0, 0, 0], ["Li", "1d", "1/3", "2/3", 0.5], ["Os", "1f", "2/3", "1/3", 0.5], ["Cl", "6l", 0.3751, 0.0212, 0.6748]], "relaxed_in": "r²SCAN+rVV10", "before_relaxation": {"source": "a calculated one from the Alexandria database", "space_group": "P312", "cell": {"a": 6.497, "c": 7.807}, "sites": [["Cs", "1a", 0, 0, 0], ["Li", "1d", "1/3", "2/3", 0.5], ["Os", "1f", "2/3", "1/3", 0.5], ["Cl", "6l", 0.3812, 0.0274, 0.6735]]}}, "values": {"formation_energy_eV_per_atom": -1.372, "energy_above_hull_meV_per_atom": 70, "cohesive_energy_eV_per_atom": 3.47, "band_gap_eV": 0.38, "gap_is_direct": false, "least_direct_gap_eV": 0.44, "density_g_per_cm3": 3.38, "volume_Å3_per_atom": 29.67, "magnetic_order": "ferromagnetic", "kind_of_order_is_decided_in_this_method": false, "net_moment_μB_per_formula_unit": 2.0, "formation_energy_with_spin_orbit_eV_per_atom": -1.379, "band_gap_with_spin_orbit_eV": 0.28, "dimensions_of_bonding": 3, "is_polar": false, "nearest_neighbours_Å": {"Os–Cl": 2.34, "Li–Cl": 2.51, "Cs–Cl": 3.41}, "neighbours": {"Cs": "6 Cl at 3.41 Å", "Li": "6 Cl at 2.51 Å [LiCl₆ octahedron, angles 79 to 94°]", "Os": "6 Cl at 2.34 Å [OsCl₆ octahedron, angles 86 to 94°]", "Cl": "1 Os at 2.34 Å, 1 Li at 2.51 Å and 1 Cs at 3.41 Å"}, "shortest_distances_of_other_pairs_Å": {"Li–Os": 3.64}, "lowest_mixture_of_other_formulas": [{"formula": "CsOsCl6", "space_group": "C2/c", "share_of_atoms": 0.593, "formation_energy_eV_per_atom": -1.198, "structure_is_from": "OQMD"}, {"formula": "LiCl", "space_group": "Fm-3m", "share_of_atoms": 0.222, "formation_energy_eV_per_atom": -2.126, "structure_is_from": "the Materials Project"}, {"formula": "Cs2OsCl6", "space_group": "I4/mmm", "share_of_atoms": 0.167, "formation_energy_eV_per_atom": -1.555, "structure_is_by_analogy": true}, {"formula": "Os", "share_of_atoms": 0.018}], "energy_above_that_mixture_meV_per_atom": 70}, "notes_on_the_results": {"notes": ["Another state ties with parallel spins, which are shown by convention.", "Through its 6 Cl, Li shares edges with 3 Os. Through its 6 Cl, Os shares edges with 3 Li. That count leaves out Cs.", "The magnetic order is undecided, since the lowest states are too close to rank with confidence.", "The band gap is indirect, from a point near k = (0.33, 0.33, 0.48) to M. Both edges of the gap belong to the minority spin. The least direct gap within one spin lies at a point near k = (0.37, 0.22, 0.29). Here k is in the reciprocal axes of the conventional cell.", "Spin–orbit coupling changes the gap by at most a third, and on average narrows the direct gaps by under a third of the least one, so the bands are taken not to be inverted by it.", "By the formula's charges, its Os has four 5d electrons, and in an octahedron spin–orbit coupling usually leaves such an ion with no moment (J = 0). So the real crystal may well have no moments on Os, and no order of them. In our tests K₂OsBr₆ and Ba₂YIrO₆ kept their moments even with the coupling, though both are really non-magnetic (Warzanowski et al., doi:10.1103/PhysRevB.108.125120, 2023; and Hammerath et al., arXiv:1707.06027, 2017)."], "on_the_method": {"known_error": "On compounds with a large volume per atom in our tests, it missed measured formation enthalpies by 0.06 eV per atom and volumes by 1.7% on average. Its competing phases and elements may have used any of our builds. Put on one zero, their energies agreed within 0.13 meV per atom in nine of ten, but about one magnetic run in fifty ended in another state."}}, "run_times": {"relaxation_and_ground_state": ["The learned potential PET-MAD, first guess at the structure, which DFT may not use (9 atoms): 7 s on 4 vCPUs (AMD EPYC).", "r²SCAN+rVV10 single point, 5 runs (9 atoms): from 11 s (81 k-points, spin-polarised, light settings) to 21 s (96 k-points, spin-polarised, light settings) on 4 vCPUs (Intel Xeon), summing to 67 s.", "r²SCAN+rVV10 single point, 7 runs (spin-polarised): from 9 s (18 atoms, 50 k-points, light settings) to 20 s (18 atoms, 48 k-points, light settings) on 16 vCPUs (Intel Xeon), summing to 1.8 min.", "r²SCAN+rVV10 relaxation (9 atoms, 81 k-points, spin-polarised, 5 steps): 21 s on 16 vCPUs (Intel Xeon).", "r²SCAN+rVV10 single point with band energies, 3 runs (9 atoms, 192 k-points, spin-polarised): from 8 s (bands at 46 k-points) to 32 s (bands at 89 k-points) on 16 vCPUs, summing to 56 s.", "r²SCAN+rVV10 single point with band energies (9 atoms, 4×4×4 k-mesh, bands at 18 k-points, spin-polarised): 23 s on 4 vCPUs (Intel Xeon).", "r²SCAN+rVV10+SOC single point with band energies, 2 runs (9 atoms, 4×4×4 k-mesh): 12 s (bands at 18 k-points) and 13 s (with a search for the band edges over many further k-points) on 16 vCPUs.", "Together these used 62 vCPU-minutes."]}}